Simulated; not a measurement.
{"formula": "Ag3InZrTe4", "space_group": "P-43m", "property": "effective masses", "method": {"name": "r²SCAN+rVV10 without spin–orbit coupling or phonons, as the bare bands' conductivity masses, averaged over each edge's carriers at 300 K", "program": "The DFT code and BoltzTraP2 26.3.1", "known_error": "We have no test on bands as narrow as its holes', whose masses depend strongly on the functional, and whose real carriers often hop as small polarons, while in our tests the electrons' masses of 12 semiconductors were 8% off HSE06's."}, "notes": ["The distance to the next band is the least at one k-point, among the states within 0.1 eV of the edge.", "Spin–orbit coupling on its heavy atoms can change the masses markedly.", "Coordinates of k are in the reciprocal axes of the conventional cell.", "The remaining notes are on the crystal's structure and ground state.", "r²SCAN+rVV10 puts Cu's and Ag's filled d levels too high, so such a compound's gap is typically 0.6 to 1.1 eV too narrow, and can close."], "values": {"electron_mass_mₑ": 0.84, "electron_density_of_states_mass_mₑ": 1.7, "effective_density_of_conduction_states_at_300_K_per_cm3": 5.5e+19, "conduction_bottom_at": "X", "distance_to_the_next_conduction_band_eV": 0.4, "hole_mass_mₑ": 4.0, "hole_density_of_states_mass_mₑ": 12, "effective_density_of_valence_states_at_300_K_per_cm3": 1e+21, "valence_top_at": "near k = (0.5, 0.16, 0)", "distance_to_the_next_valence_band_eV": 0.18}, "structure": {"cell": {"a": 6.732}, "sites": [["Ag", "3c", 0, 0.5, 0.5], ["In", "1a", 0, 0, 0], ["Zr", "1b", 0.5, 0.5, 0.5], ["Te", "4e", 0.2652, 0.2652, 0.2652]], "relaxed_in": "r²SCAN+rVV10", "starting_structure": "a calculated one from the Open Quantum Materials Database"}, "ground_state": {"method": "r²SCAN+rVV10", "program": "dft", "energy_above_hull_meV_per_atom": 177, "magnetic_order": "none"}, "notes_on_the_results": {"notes": ["The valence band comes within 0.02 eV of its top at X too."]}, "run_times": {"this_property": ["r²SCAN+rVV10 single point with band energies, 2 runs (9 atoms, 32 k-points): 9 s (bands at 1 k-point) and 13 s (bands at 19 k-points) on 4 vCPUs.", "r²SCAN+rVV10 single point with band energies, 4 runs (9 atoms, 32 k-points): from 10 s (bands at 90 k-points) to 46 s (bands at 320 k-points) on 16 vCPUs (AMD EPYC), summing to 99 s.", "BoltzTraP2, band interpolation and Boltzmann transport (9 atoms, 6 bands, 230 irreducible k-points): 5 s on 4 vCPUs (AMD EPYC).", "Together these used 28 vCPU-minutes."]}}